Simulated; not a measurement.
{"formula": "K3Ba2US6", "space_group": "C2/m", "property": "altermagnetism and spin splitting", "method": {"name": "r²SCAN+rVV10", "program": "dft", "known_error": "Its classing of a given order agreed with a second analysis for all 137 antiferromagnets in our tests, so it is as sure as the calculated order and structure."}, "notes": ["These values belong to the calculated collinear order, which may well not be the real one, and another order would have others.", "The values leave out spin–orbit coupling.", "The remaining notes are on the crystal's structure and ground state.", "A partly filled 5f shell has several states in r²SCAN, and a calculation can end in one that is up to 0.1 eV per atom above the lowest, with another gap and another ranking of the magnetic orders.", "The moments on uranium are the spins alone, without the orbital moment, which opposes the spin and is usually as large or larger. The real moments on uranium, and their order, may be quite different, or they may vanish.", "r²SCAN puts the filled 5f levels of uranium too high and the empty ones too low, so the real gap may be much wider than r²SCAN's.", "With spin–orbit coupling a gap in r²SCAN+rVV10 is usually too narrow, so it needn't be nearer the real one than the gap without.", "r²SCAN+rVV10 can choose the wrong magnetic order, or give one to a crystal that really has none."], "caution": "The crystal's structure or ground state is in some doubt; see the notes after the results.", "values": {"is_altermagnet": false, "largest_spin_moment_within_a_sphere_μB": 1.21}, "structure": {"cell": {"a": 7.605, "b": 13.149, "c": 7.623, "beta": 109.74}, "sites": [["K", "2a", 0, 0, 0], ["K", "4g", 0, 0.3306, 0], ["Ba", "4h", 0, 0.1663, 0.5], ["U", "2d", 0, 0.5, 0.5], ["S", "4i", 0.2856, 0, 0.7104], ["S", "8j", 0.2152, 0.3561, 0.714]], "relaxed_in": "r²SCAN+rVV10", "starting_structure": "a calculated one from the Alexandria database"}, "ground_state": {"method": "r²SCAN+rVV10", "program": "dft", "energy_above_hull_meV_per_atom": 0, "magnetic_order": "antiferromagnetic", "kind_of_order_is_decided_in_this_method": false}, "notes_on_the_results": {"notes": ["In the calculated order, spins are parallel out to 7.60 Å, and opposed in all of the U–U pairs at 7.62 Å and in all at 8.76 Å. The real crystal's pattern can be another.", "It isn't an altermagnet, since a translation takes one spin's atoms to the other's, which makes the two spins' bands the same at every k-point. None of the orders that were searched is one.", "The remaining notes are on the crystal's structure and ground state.", "The magnetic order is undecided, since the lowest states are too close to rank with confidence. The spins lie 7.6 Å or more apart and hardly couple, so they would be paramagnetic at all but the lowest temperatures."]}}